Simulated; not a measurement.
{"material": "KNbO₃/SrZrO₃ on PrScO₃(001)", "family": "junctions of perovskite oxides", "design": {"substrate": "PrScO3", "face": "001", "first": "KNbO3", "second": "SrZrO3"}, "junction": "KNbO₃/SrZrO₃ on PrScO₃(001)", "structure": "perovskite", "substrate": "PrScO₃", "face": "(001)", "method": {"program": "dft", "version": "0.2.0 for most permittivities and relaxations of superlattices", "settings": "PAW at 520 eV. Each layer is relaxed in r²SCAN as a strained bulk crystal. Its band edges are those of a dielectric-dependent hybrid, which is PBE0 with its share of exact exchange set once to the inverse of the layer's electronic permittivity in r²SCAN. r²SCAN adds the shifts from a finer k-mesh and from spin–orbit coupling. The potentials at the atoms of an r²SCAN superlattice line up the two layers, whose middles are held while the interfaces relax, and the barriers are the mean of its two interfaces'."}, "check_against_measurements": {"summary": "The barrier for holes was compared with five measured junctions (Schafranek et al., 2011; Treske et al., 2015; Baniecki et al., 2017; Kim et al., 2019; Hoffmann et al., 2026), which are too few for a verdict. Two of the five are photoemission values that their authors think 0.3 and 0.4 eV too small, and two more junctions were left out since laboratories disagree. Its mean error was 0.58 eV in a value, more than the measured values' mean size of 0.34 eV, and 0.43 eV in a change between two junctions, which beats predicting no change (0.73 eV) only through one of the five. Two barriers calculated as 1.1 eV were measured as 0.16 and 0.30 eV, and one calculated as −0.54 eV as 0.15 eV. HSE06, which hadn't been chosen beforehand, did better on the same five, with 0.37 eV in a value and 0.16 eV in a change. The barrier for electrons did worse than predicting no change, with a mean error of 1.2 eV on six junctions, whose values were derived from valence offsets and gaps, or from tunnelling fits that their authors call underestimates (Kim et al., 2017 and 2019; Cho et al., 2021). Alloys and the gaps are unchecked.", "properties": {"barrier for holes": {"bar": "missed, with too few cases, an error in a change of 0.43 eV, against a bar of 0.35 and 0.73 for predicting no change, and an error in a value of 0.58 eV, against a bar of 0.17", "least_change_taken_as_resolved": "0.75 eV"}}, "failed": {"barrier for electrons": "an error in a change of 0.83 eV, against a bar of 0.13 and 0.27 for predicting no change"}}, "warnings": "An alloy is one small ordered cell, the interfaces are undoped, and the atoms don't vibrate. Whether a layer could be grown, or would relax its strain, separate or take another structure, is untested. Each bulk layer keeps a centre of inversion, so a ferroelectric is calculated unpolarised. The superlattice's free planes can polarise. In five junctions with a titanate, barring their moves in the plane changed the r²SCAN line-up by up to 0.05 eV. Relaxed in the DFT code's r²SCAN, eleven alloys' lattice constants lay from 0.1% below to 0.8% above the interpolated ones, so an alloy's strains can be out by that much. Two B cations in equal amounts are in rock-salt order, whose gap may be far from a random alloy's. The layers share an AO plane at one interface and a BO₂ plane at the other, and the barriers are the mean of the two. Those planes leave no charge even where the cations' valences differ, so any electron gas is left out.", "definitions": "The barrier for electrons is the second layer's conduction edge less the first's, and that for holes is the first's valence edge less the second's. Of the four methods, the last is the result, and the only one that the check against measurements speaks of. The substrate only sets the lattice in the plane. Strain is positive under tension, against a lattice that in an alloy is interpolated linearly between calculated ones.", "barriers_from_the_first_layer_into_the_second_eV": {"r²SCAN": {"electrons": 2.193, "holes": 0.178}, "HSE06": {"electrons": 2.301, "holes": 0.216}, "dielectric-dependent hybrid": {"electrons": 2.453, "holes": 0.583}, "that hybrid with spin–orbit coupling": {"electrons": 2.482, "holes": 0.573}}, "calculated_alignment": "straddling (type I)", "layers": [{"material": "KNbO₃", "is_an_ordered_model_of_an_alloy": false, "strains_along_the_cell_vectors_in_the_plane_percent": [0.99, 0.99], "principal_strains_in_the_plane_percent": [0.99, 0.99], "strain_along_the_growth_percent": -0.37, "mean_bonds_A": {"Nb–O": 2.009}, "mean_B_O_B_angles_degrees": {"in the plane": 180.0, "across the plane": 180.0}, "electronic_permittivity_r2scan": 5.79, "share_of_exact_exchange": 0.173, "orbitals_of_the_edges_r2scan": {"valence": {"O 2p": 1.0}, "conduction": {"Nb 4d": 1.0}}, "gap_eV": {"r²SCAN": 1.885, "HSE06": 2.759, "dielectric-dependent hybrid": 2.859, "that hybrid with spin–orbit coupling": 2.821}, "structure_before_relaxing_A": {"symbols": ["O", "O", "O", "O", "O", "O", "O", "O", "O", "O", "O", "O", "Nb", "Nb", "Nb", "Nb", "K", "K", "K", "K"], "cell": [[5.708, 0.0, 0.0], [0.0, 5.708, 0.0], [0.0, 0.0, 7.944863]], "positions": [[1.2843, 1.5697, -0.19865], [4.1383, 1.2843, 0.19865], [1.5697, 4.4237, -0.19865], [4.4237, 4.1383, 0.19865], [0.285359, 0.0, 1.986216], [2.568641, 2.854, 1.986216], [1.2843, 1.5697, 4.171081], [4.1383, 1.2843, 3.773782], [1.5697, 4.4237, 4.171081], [4.4237, 4.1383, 3.773782], [-0.285359, 0.0, 5.958647], [3.139359, 2.854, 5.958647], [0.0, 0.0, 0.0], [2.854, 2.854, 0.0], [0.0, 0.0, 3.972431], [2.854, 2.854, 3.972431], [2.854, 0.0, 1.986216], [0.0, 2.854, 1.986216], [2.854, 0.0, 5.958647], [0.0, 2.854, 5.958647]]}, "structure_after_relaxing_A": {"symbols": ["O", "O", "O", "O", "O", "O", "O", "O", "O", "O", "O", "O", "Nb", "Nb", "Nb", "Nb", "K", "K", "K", "K"], "cell": [[5.708, 0.0, 0.0], [0.0, 5.708, 0.0], [0.0, 0.0, 7.962785]], "positions": [[1.42703, 1.426978, 7.962469], [4.28103, 1.427022, 0.000316], [1.42697, 4.280978, 7.962469], [4.28097, 4.281022, 0.000316], [0.000495, -8.2e-05, 1.990696], [2.853505, 2.853918, 1.990696], [1.42703, 1.426978, 3.981708], [4.28103, 1.427022, 3.981076], [1.42697, 4.280978, 3.981708], [4.28097, 4.281022, 3.981076], [5.707505, 8.2e-05, 5.972088], [2.854495, 2.854082, 5.972088], [-0.0, 0.0, 0.0], [2.854, 2.854, 0.0], [-0.0, -0.0, 3.981392], [2.854, 2.854, 3.981392], [2.854011, -2.2e-05, 1.990696], [-1.1e-05, 2.853978, 1.990696], [2.853989, 2.2e-05, 5.972088], [1.1e-05, 2.854022, 5.972088]]}}, {"material": "SrZrO₃", "is_an_ordered_model_of_an_alloy": false, "strains_along_the_cell_vectors_in_the_plane_percent": [-1.79, -1.79], "principal_strains_in_the_plane_percent": [-1.79, -1.79], "strain_along_the_growth_percent": 1.28, "mean_bonds_A": {"Zr–O": 2.088}, "mean_B_O_B_angles_degrees": {"in the plane": 153.5, "across the plane": 158.8}, "electronic_permittivity_r2scan": 4.25, "share_of_exact_exchange": 0.235, "orbitals_of_the_edges_r2scan": {"valence": {"O 2p": 0.977, "Zr 4p": 0.005, "Sr 5s": 0.009}, "conduction": {"O 2p": 0.026, "Zr 4d": 0.973}}, "gap_eV": {"r²SCAN": 4.257, "HSE06": 5.275, "dielectric-dependent hybrid": 5.896, "that hybrid with spin–orbit coupling": 5.876}, "structure_before_relaxing_A": {"symbols": ["O", "O", "O", "O", "O", "O", "O", "O", "O", "O", "O", "O", "Zr", "Zr", "Zr", "Zr", "Sr", "Sr", "Sr", "Sr"], "cell": [[5.708, 0.0, 0.0], [0.0, 5.708, 0.0], [0.0, 0.0, 8.309537]], "positions": [[1.2843, 1.5697, -0.207723], [4.1383, 1.2843, 0.207723], [1.5697, 4.4237, -0.207723], [4.4237, 4.1383, 0.207723], [0.285421, 0.0, 2.077384], [2.568579, 2.854, 2.077384], [1.2843, 1.5697, 4.362492], [4.1383, 1.2843, 3.947045], [1.5697, 4.4237, 4.362492], [4.4237, 4.1383, 3.947045], [-0.285421, 0.0, 6.232152], [3.139421, 2.854, 6.232152], [0.0, 0.0, 0.0], [2.854, 2.854, 0.0], [0.0, 0.0, 4.154768], [2.854, 2.854, 4.154768], [2.854, 0.0, 2.077384], [0.0, 2.854, 2.077384], [2.854, 0.0, 6.232152], [0.0, 2.854, 6.232152]]}, "structure_after_relaxing_A": {"symbols": ["O", "O", "O", "O", "O", "O", "O", "O", "O", "O", "O", "O", "Zr", "Zr", "Zr", "Zr", "Sr", "Sr", "Sr", "Sr"], "cell": [[5.708, 0.0, 0.0], [0.0, 5.708, 0.0], [0.0, 0.0, 8.3252]], "positions": [[1.163362, 1.690881, 8.031573], [4.017362, 1.163119, 0.293627], [1.690638, 4.544881, 8.031573], [4.544638, 4.017119, 0.293627], [0.378951, 0.093075, 2.0813], [2.475049, 2.947075, 2.0813], [1.163362, 1.690881, 4.456226], [4.017362, 1.163119, 3.868973], [1.690638, 4.544881, 4.456226], [4.544638, 4.017119, 3.868973], [5.329049, -0.093075, 6.2439], [3.232951, 2.760925, 6.2439], [0.0, 0.0, -0.0], [2.854, 2.854, -0.0], [0.0, 0.0, 4.1626], [2.854, 2.854, 4.1626], [2.879237, -0.167969, 2.0813], [-0.025237, 2.686031, 2.0813], [2.828763, 0.167969, 6.2439], [0.025237, 3.021969, 6.2439]]}}], "superlattice": {"thicknesses_A": {"KNbO₃": 21.9, "SrZrO₃": 27.1}, "atoms_held": [1, 3, 6, 8, 11, 14, 17, 20, 23, 26, 29, 31, 34, 36, 39, 42, 45, 48, 51, 53, 56, 59, 63, 66, 70, 73, 76, 79, 82, 85, 89, 92, 95, 98, 102, 105, 108, 111, 115, 118], "structure_before_relaxing_A": {"symbols": ["O", "O", "O", "O", "O", "O", "O", "O", "O", "O", "O", "O", "O", "O", "O", "O", "O", "O", "O", "O", "O", "O", "O", "O", "O", "O", "O", "O", "O", "O", "O", "O", "O", "Nb", "Nb", "Nb", "Nb", "Nb", "Nb", "Nb", "Nb", "Nb", "Nb", "Nb", "K", "K", "K", "K", "K", "K", "K", "K", "K", "K", "K", "O", "O", "O", "O", "O", "O", "O", "O", "O", "O", "O", "O", "O", "O", "O", "O", "O", "O", "O", "O", "O", "O", "O", "O", "O", "O", "O", "O", "O", "O", "O", "O", "O", "O", "O", "O", "O", "O", "O", "Zr", "Zr", "Zr", "Zr", "Zr", "Zr", "Zr", "Zr", "Zr", "Zr", "Zr", "Zr", "Zr", "Sr", "Sr", "Sr", "Sr", "Sr", "Sr", "Sr", "Sr", "Sr", "Sr", "Sr", "Sr", "Sr"], "cell": [[5.708, 0.0, 0.0], [0.0, 5.708, 0.0], [0.0, 0.0, 48.954559]], "positions": [[1.42703, 1.426978, 48.954243], [1.42703, 1.426978, 7.962469], [1.42703, 1.426978, 15.925254], [4.28103, 1.427022, 7.963101], [4.28103, 1.427022, 15.925886], [1.42697, 4.280978, 48.954243], [1.42697, 4.280978, 7.962469], [1.42697, 4.280978, 15.925254], [4.28097, 4.281022, 7.963101], [4.28097, 4.281022, 15.925886], [0.000495, 5.707918, 1.990696], [0.000495, 5.707918, 9.953481], [0.000495, 5.707918, 17.916266], [2.853505, 2.853918, 1.990696], [2.853505, 2.853918, 9.953481], [2.853505, 2.853918, 17.916266], [1.42703, 1.426978, 3.981708], [1.42703, 1.426978, 11.944493], [1.42703, 1.426978, 19.907278], [4.28103, 1.427022, 3.981076], [4.28103, 1.427022, 11.943861], [4.28103, 1.427022, 19.906646], [1.42697, 4.280978, 3.981708], [1.42697, 4.280978, 11.944493], [1.42697, 4.280978, 19.907278], [4.28097, 4.281022, 3.981076], [4.28097, 4.281022, 11.943861], [4.28097, 4.281022, 19.906646], [5.707505, 8.2e-05, 5.972088], [5.707505, 8.2e-05, 13.934873], [2.854495, 2.854082, 5.972088], [2.854495, 2.854082, 13.934873], [2.854495, 2.854082, 21.897658], [0.0, 0.0, 0.0], [0.0, 0.0, 7.962785], [0.0, 0.0, 15.92557], [2.854, 2.854, 7.962785], [2.854, 2.854, 15.92557], [0.0, 0.0, 3.981392], [0.0, 0.0, 11.944177], [0.0, 0.0, 19.906962], [2.854, 2.854, 3.981392], [2.854, 2.854, 11.944177], [2.854, 2.854, 19.906962], [2.854011, 5.707978, 1.990696], [2.854011, 5.707978, 9.953481], [2.854011, 5.707978, 17.916266], [5.707989, 2.853978, 1.990696], [5.707989, 2.853978, 9.953481], [5.707989, 2.853978, 17.916266], [2.853989, 2.2e-05, 5.972088], [2.853989, 2.2e-05, 13.934873], [1.1e-05, 2.854022, 5.972088], [1.1e-05, 2.854022, 13.934873], [1.1e-05, 2.854022, 21.897658], [1.163362, 1.690881, 23.685332], [1.163362, 1.690881, 32.010532], [1.163362, 1.690881, 40.335732], [4.017362, 1.163119, 24.272586], [4.017362, 1.163119, 32.597786], [4.017362, 1.163119, 40.922986], [4.017362, 1.163119, 0.293627], [1.690638, 4.544881, 23.685332], [1.690638, 4.544881, 32.010532], [1.690638, 4.544881, 40.335732], [4.544638, 4.017119, 24.272586], [4.544638, 4.017119, 32.597786], [4.544638, 4.017119, 40.922986], [4.544638, 4.017119, 0.293627], [0.378951, 0.093075, 26.060259], [0.378951, 0.093075, 34.385459], [0.378951, 0.093075, 42.710659], [2.475049, 2.947075, 26.060259], [2.475049, 2.947075, 34.385459], [2.475049, 2.947075, 42.710659], [1.163362, 1.690881, 28.435185], [1.163362, 1.690881, 36.760385], [1.163362, 1.690881, 45.085585], [4.017362, 1.163119, 27.847932], [4.017362, 1.163119, 36.173132], [4.017362, 1.163119, 44.498332], [1.690638, 4.544881, 28.435185], [1.690638, 4.544881, 36.760385], [1.690638, 4.544881, 45.085585], [4.544638, 4.017119, 27.847932], [4.544638, 4.017119, 36.173132], [4.544638, 4.017119, 44.498332], [5.329049, 5.614925, 21.897659], [5.329049, 5.614925, 30.222859], [5.329049, 5.614925, 38.548059], [5.329049, 5.614925, 46.873259], [3.232951, 2.760925, 30.222859], [3.232951, 2.760925, 38.548059], [3.232951, 2.760925, 46.873259], [0.0, 0.0, 23.978959], [0.0, 0.0, 32.304159], [0.0, 0.0, 40.629359], [2.854, 2.854, 23.978959], [2.854, 2.854, 32.304159], [2.854, 2.854, 40.629359], [2.854, 2.854, 0.0], [0.0, 0.0, 28.141559], [0.0, 0.0, 36.466759], [0.0, 0.0, 44.791959], [2.854, 2.854, 28.141559], [2.854, 2.854, 36.466759], [2.854, 2.854, 44.791959], [2.879237, 5.540031, 26.060259], [2.879237, 5.540031, 34.385459], [2.879237, 5.540031, 42.710659], [5.682763, 2.686031, 26.060259], [5.682763, 2.686031, 34.385459], [5.682763, 2.686031, 42.710659], [2.828763, 0.167969, 21.897659], [2.828763, 0.167969, 30.222859], [2.828763, 0.167969, 38.548059], [2.828763, 0.167969, 46.873259], [0.025237, 3.021969, 30.222859], [0.025237, 3.021969, 38.548059], [0.025237, 3.021969, 46.873259]]}, "structure_after_relaxing_A": {"symbols": ["O", "O", "O", "O", "O", "O", "O", "O", "O", "O", "O", "O", "O", "O", "O", "O", "O", "O", "O", "O", "O", "O", "O", "O", "O", "O", "O", "O", "O", "O", "O", "O", "O", "Nb", "Nb", "Nb", "Nb", "Nb", "Nb", "Nb", "Nb", "Nb", "Nb", "Nb", "K", "K", "K", "K", "K", "K", "K", "K", "K", "K", "K", "O", "O", "O", "O", "O", "O", "O", "O", "O", "O", "O", "O", "O", "O", "O", "O", "O", "O", "O", "O", "O", "O", "O", "O", "O", "O", "O", "O", "O", "O", "O", "O", "O", "O", "O", "O", "O", "O", "O", "Zr", "Zr", "Zr", "Zr", "Zr", "Zr", "Zr", "Zr", "Zr", "Zr", "Zr", "Zr", "Zr", "Sr", "Sr", "Sr", "Sr", "Sr", "Sr", "Sr", "Sr", "Sr", "Sr", "Sr", "Sr", "Sr"], "cell": [[5.708, 0.0, 0.0], [0.0, 5.708, 0.0], [0.0, 0.0, 48.954559]], "positions": [[1.438575, 1.340715, 48.680394], [1.42703, 1.426978, 7.962469], [1.389115, 1.415898, 15.918389], [4.28103, 1.427022, 7.963101], [4.246244, 1.441515, 15.935703], [1.340404, 4.278154, 48.677086], [1.42697, 4.280978, 7.962469], [1.389876, 4.296227, 15.913915], [4.28097, 4.281022, 7.963101], [4.245405, 4.269194, 15.932056], [0.073987, 5.690049, 1.957445], [0.000495, 5.707918, 9.953481], [-0.011653, 5.700326, 17.915384], [2.791151, 2.813358, 2.04963], [2.853505, 2.853918, 9.953481], [2.780133, 2.86052, 17.901219], [1.410516, 1.392881, 4.009509], [1.42703, 1.426978, 11.944493], [1.431052, 1.391349, 19.970305], [4.303431, 1.390988, 3.963824], [4.28103, 1.427022, 11.943861], [4.252477, 1.440125, 19.843949], [1.433982, 4.259568, 4.010359], [1.42697, 4.280978, 11.944493], [1.416, 4.31369, 19.97908], [4.27206, 4.257244, 3.965014], [4.28097, 4.281022, 11.943861], [4.217576, 4.311891, 19.879676], [5.697831, -0.015655, 5.972121], [5.707505, 8.2e-05, 13.934873], [2.863405, 2.828965, 5.986238], [2.854495, 2.854082, 13.934873], [2.934368, 2.797147, 21.834172], [-0.023928, 0.027086, -0.01534], [0.0, 0.0, 7.962785], [0.152904, 0.000888, 15.922134], [2.854, 2.854, 7.962785], [3.004114, 2.855401, 15.926369], [0.007985, 0.155812, 3.995549], [0.0, 0.0, 11.944177], [0.132472, 0.013348, 19.909749], [2.849575, 3.019857, 3.978466], [2.854, 2.854, 11.944177], [3.002716, 2.87033, 19.901741], [2.860322, 5.768123, 1.997514], [2.854011, 5.707978, 9.953481], [2.921824, 5.714834, 17.88541], [5.6955, 2.910489, 1.999328], [5.707989, 2.853978, 9.953481], [5.782475, 2.859548, 17.908542], [2.857207, 0.040519, 5.993136], [2.853989, 2.2e-05, 13.934873], [-0.002159, 2.892372, 5.993054], [1.1e-05, 2.854022, 13.934873], [0.043753, 2.888569, 21.92366], [1.178088, 1.683126, 23.927454], [1.163362, 1.690881, 32.010532], [1.16001, 1.690841, 40.343746], [4.026098, 1.159531, 24.1134], [4.017362, 1.163119, 32.597786], [4.01033, 1.155428, 40.915248], [4.392492, 1.46558, -0.035915], [1.765635, 4.605351, 23.74047], [1.690638, 4.544881, 32.010532], [1.6912, 4.545383, 40.340559], [4.525315, 4.047263, 24.264637], [4.544638, 4.017119, 32.597786], [4.54961, 4.009505, 40.914768], [4.251732, 4.387675, -0.042563], [0.325858, 0.042155, 26.067666], [0.378951, 0.093075, 34.385459], [0.349576, 0.079863, 42.71124], [2.53142, 2.962841, 26.068884], [2.475049, 2.947075, 34.385459], [2.498449, 2.940736, 42.703422], [1.165726, 1.692783, 28.415323], [1.163362, 1.690881, 36.760385], [1.097422, 1.744681, 45.009734], [4.011075, 1.151833, 27.850461], [4.017362, 1.163119, 36.173132], [3.987725, 1.127756, 44.561896], [1.699293, 4.547684, 28.431771], [1.690638, 4.544881, 36.760385], [1.744755, 4.595824, 45.018917], [4.572103, 3.993826, 27.899972], [4.544638, 4.017119, 36.173132], [4.568369, 3.985821, 44.574375], [5.516207, 5.710164, 21.8275], [5.33267, 5.623311, 30.22813], [5.329049, 5.614925, 38.548059], [5.46857, 5.676007, 46.889359], [3.231167, 2.754363, 30.228642], [3.232951, 2.760925, 38.548059], [3.105745, 2.791533, 46.855188], [0.045631, -0.025355, 24.001569], [0.0, 0.0, 32.304159], [-0.005267, -0.000871, 40.624407], [2.836967, 2.849148, 24.006969], [2.854, 2.854, 32.304159], [2.856686, 2.853699, 40.622391], [2.841476, 2.880429, -0.029736], [-0.003107, -0.000475, 28.151859], [0.0, 0.0, 36.466759], [0.018249, -0.016685, 44.787531], [2.866923, 2.861726, 28.152578], [2.854, 2.854, 36.466759], [2.830153, 2.833717, 44.780028], [2.883601, 5.573574, 26.01507], [2.879237, 5.540031, 34.385459], [2.872423, 5.540398, 42.716328], [5.701411, 2.701367, 26.059982], [5.682763, 2.686031, 34.385459], [5.684017, 2.687854, 42.719144], [2.939873, 0.074473, 21.903977], [2.829684, 0.168383, 30.221103], [2.828763, 0.167969, 38.548059], [2.875706, 0.057329, 46.908433], [0.028008, 3.020563, 30.218185], [0.025237, 3.021969, 38.548059], [-0.037384, 2.912038, 46.907926]]}}, "run_times": ["r²SCAN relaxation of a strained layer in the DFT code, 4 runs (20 atoms): 18 to 76 s each on 16 vCPUs (AMD EPYC, Intel Xeon).", "r²SCAN bands and permittivity of a strained layer in the DFT code, 2 runs (20 atoms): 55 to 104 s each on 16 vCPUs (AMD EPYC, Intel Xeon).", "r²SCAN, HSE06, dielectric-dependent hybrid and spin–orbit levels of a strained layer in the DFT code, 2 runs (20 atoms): 91 to 104 s each on 16 vCPUs (AMD EPYC).", "r²SCAN relaxation of the superlattice (120 atoms): 303 s on 16 vCPUs (Intel Xeon)."]}